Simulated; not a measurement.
{"formula": "SnTe", "space_group": "Fm-3m", "property": "the elastic constants, and the bulk, shear and Young's moduli", "method": {"name": "small strains, starting from the crystal as relaxed in BLYP", "program": "our DFT code", "run_in": "BLYP", "as_run": ["Our DFT code strained the relaxed crystal, in BLYP."], "in_general": "The cell is strained slightly along each independent direction, its atoms are relaxed, and the elastic constants are read from the stresses, in the ground state's own method and magnetic order. The moduli are Hill's means for a dense polycrystal at 0 K. They say how a perfect crystal gives at first, and nothing of when it yields or breaks. Our DFT code, VASP or ABINIT gives the forces and stresses, and our own scripts fit the constants to them. Outside our DFT code they also relax the atoms, and they correct VASP's stress for its cutoff."}, "notes": ["Our DFT code strained the relaxed crystal, in BLYP."], "values": {"bulk_modulus_in_GPa": 33, "shear_modulus_in_GPa": 24, "Young's_modulus_in_GPa": 57}, "structure": {"cell": {"a": 6.598}, "sites": [["Sn", "4a", 0, 0, 0], ["Te", "4b", 0.5, 0.5, 0.5]], "relaxed_in": "BLYP", "starting_structure": "a measured one from the Crystallography Open Database"}, "notes_on_the_results": {"notes": ["Elastic constants in GPa (atoms relaxed under strains of about 1%): C₁₁ = 86.1, C₁₂ = 6.2, C₄₄ = 16.3.", "A polycrystal, by Hill's mean: bulk modulus 32.8 GPa, shear modulus 23.6 GPa, Young's modulus 57.1 GPa, Poisson's ratio 0.21."]}, "run_times": {"this_calculation": ["Our DFT code, BLYP relaxation in a fixed cell for the elastic constants, 2 runs (2 atoms, 18×18×18 k-mesh, 1 step): 4 to 5 s each on 16 vCPUs (Intel Xeon)."]}}